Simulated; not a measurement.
{"formula": "Pd5Pt6Al", "space_group": "Immm", "property": "relaxed structure and formation energy", "method": {"name": "r²SCAN", "program": "dft", "known_error": "On alloys and other crystals with few anions or none in our tests, it missed measured formation enthalpies by 0.05 eV per atom and volumes by 1.5% on average. Its competing phases and elements may have used any of our builds. Put on one zero, their energies agreed within 0.13 meV per atom in nine of ten, but about one magnetic run in fifty ended in another state."}, "notes": ["A learned potential took the relaxation's first steps, and DFT finished it. No distortion of lower symmetry was looked for, except any that an order of spins or orbitals brings, so the crystal may be unstable against one.", "The values with spin–orbit coupling rest on a further run, with no atom moved. All the others leave it out.", "The hull is built from a list of measured and predicted phases of these elements, in the same method. Most of those were relaxed by a learned potential and then loosely by DFT, which in a few left the potential's cell as it was.", "In our tests the cohesive energies of 22 transition metals missed by 0.4 eV per atom on average, and a compound carries its elements' errors in proportion.", "The states at the Fermi level are averaged over about 0.1 eV.", "A label such as Pd1 counts that element's sites, in the structure's order.", "The formation energy is relative to fcc Pd (ferromagnetic in r²SCAN, unlike the real metal; the moments lower that metal by about 10 meV per Pd atom), fcc Pt and fcc Al."], "values": {"formation_energy_eV_per_atom": -0.264, "energy_above_hull_meV_per_atom": 8, "cohesive_energy_eV_per_atom": 5.11, "band_gap_eV": 0.0, "states_at_fermi_level_per_eV_per_atom": 1.22, "unenhanced_sommerfeld_coefficient_mJ_per_K2_per_mol_of_atoms": 2.88, "density_g_per_cm3": 16.04, "volume_Å3_per_atom": 14.92, "magnetic_order": "none", "formation_energy_with_spin_orbit_eV_per_atom": -0.259, "band_gap_with_spin_orbit_eV": 0.0, "states_at_fermi_level_with_spin_orbit_per_eV_per_atom": 1.18, "dimensions_of_bonding": 3, "is_polar": false, "nearest_neighbours_Å": {"Pd–Pt": 2.71, "Pt–Al": 2.71, "Pd–Pd": 2.74}, "neighbours": {"Pd1": "4 Pd at 2.74 Å and 8 Pt (4 at 2.78 and 4 at 2.81 Å) [cuboctahedron]", "Pd2": "8 Pt (2 at 2.71, 4 at 2.74 and 2 at 2.82 Å), 2 Al at 2.75 Å and 2 Pd at 2.79 Å [cuboctahedron]", "Pd3": "4 Pd (2 at 2.74 and 2 at 2.79 Å) and 8 Pt (4 at 2.78, 2 at 2.79 and 2 at 2.80 Å) [cuboctahedron]", "Pt1": "2 Al at 2.71 Å, 6 Pd (2 at 2.71, 2 at 2.80 and 2 at 2.81 Å) and 4 Pt at 2.75 Å [cuboctahedron]", "Pt2": "1 Al at 2.73 Å, 7 Pd at 2.74 to 2.82 Å and 4 Pt (2 at 2.75 and 2 at 2.79 Å) [cuboctahedron]", "Al": "8 Pt (4 at 2.71 and 4 at 2.73 Å) and 4 Pd at 2.75 Å [cuboctahedron]"}, "shortest_distances_of_other_pairs_Å": {"Al–Al": 3.88}, "lowest_mixture_of_other_formulas": [{"formula": "Pd2Pt5Al", "space_group": "I4/mmm", "share_of_atoms": 0.667, "formation_energy_eV_per_atom": -0.395, "structure_is_by_analogy": true}, {"formula": "Pd3Pt", "space_group": "Cmmm", "share_of_atoms": 0.333, "formation_energy_eV_per_atom": -0.026, "structure_is_by_analogy": true}], "energy_above_that_mixture_meV_per_atom": 8}, "structure": {"cell": {"a": 3.885, "b": 7.837, "c": 11.764}, "sites": [["Pd", "2a", 0, 0, 0], ["Pd", "4i", 0, 0, 0.3346], ["Pd", "4j", 0.5, 0, 0.1641], ["Pt", "4h", 0, 0.2405, 0.5], ["Pt", "8l", 0, 0.2541, 0.1649], ["Al", "2d", 0.5, 0, 0.5]], "relaxed_in": "r²SCAN", "before_relaxation": {"source": "a calculated one from the Alexandria database", "space_group": "Immm", "cell": {"a": 3.923, "b": 7.922, "c": 11.821}, "sites": [["Pd", "2a", 0, 0, 0], ["Pd", "4i", 0, 0, 0.3355], ["Pd", "4j", 0.5, 0, 0.1644], ["Pt", "4h", 0, 0.2418, 0.5], ["Pt", "8l", 0, 0.2542, 0.1651], ["Al", "2d", 0.5, 0, 0.5]]}}, "notes_on_the_results": {"notes": ["Another structure of this formula, one built by analogy with a form of Pt₆Cu₅Al, in space group Cmmm, lies 1 meV per atom above the crystal, which counts as a tie, and has nearly the same volume.", "The relaxed crystal is itself among the listed phases, one from Alexandria.", "No lower state came from starting with parallel or opposed spins."]}, "run_times": {"relaxation_and_ground_state": ["The learned potential PET-MAD, first guess at the structure, which DFT may not use (12 atoms): 11 s on 4 vCPUs (AMD EPYC).", "r²SCAN single point, 18 runs (12 atoms): from 22 s (189 k-points, light settings) to 65 s (189 k-points, spin-polarised, light settings) on 4 vCPUs (Intel Xeon), summing to 13 min.", "r²SCAN single point, 3 runs: from 18 s (12 atoms, 540 k-points) to 31 s (12 atoms, 189 k-points, spin-polarised, light settings) on 16 vCPUs (Intel Xeon), summing to 78 s.", "r²SCAN relaxation, 2 runs (12 atoms): 13 s (540 k-points, 6 steps) and 16 s (288 k-points, 5 steps) on 16 vCPUs.", "r²SCAN single point with band energies (12 atoms, 288 k-points, bands at 192 k-points): 18 s on 16 vCPUs (Intel Xeon).", "r²SCAN single point with density of states (12 atoms, 128 k-points, 1,024-point k-mesh for the density of states): 25 s on 16 vCPUs (Intel Xeon).", "r²SCAN+SOC single point with density of states (12 atoms, 128 k-points, 1,024-point k-mesh for the density of states): 51 s on 16 vCPUs (Intel Xeon).", "Together these used 1.8 vCPU-hours."]}}